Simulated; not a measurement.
{"formula": "BaRh2SnP", "space_group": "I4mm", "property": "Mössbauer parameters", "of": {"nucleus": "119Sn"}, "method": {"name": "r²SCAN", "program": "dft", "known_error": "In our tests its isomer shifts missed 27 measured ones by 0.12 mm/s on average, and its splittings were typically a quarter off, and too large for tin(II)."}, "notes": ["The parameters are for atoms at rest. Velocities are for the γ ray of 23.87 keV. The splitting has the sign of eQVzz, for the excited level's tabulated quadrupole moment Q of −132 mb (Stone, IAEA, INDC(NDS)-0833, 2021).", "The isomer shift is against CaSnO₃ or SnO₂, from the density at the nucleus by a straight line that is fitted to the measured shifts of 27 sites. How well it ranks similar crystals hasn't been tested.", "Spin–orbit coupling is left out, which can move the gradients at and beside Sn. In our tests it moved some heavy elements' by next to nothing, and Bi's in Bi₂Se₃ by over half."], "structure": {"cell": {"a": 4.067, "c": 13.712}, "sites": [["Ba", "2a", 0, 0, 0], ["Rh", "4b", 0, 0.5, 0.2134], ["Sn", "2a", 0, 0, 0.3365], ["P", "2a", 0, 0, 0.6356]], "relaxed_in": "r²SCAN", "starting_structure": "a calculated one from the Open Quantum Materials Database"}, "values": {"sites": {"Sn": {"isomer_shift_mm_per_s": 2.0, "quadrupole_splitting_mm_per_s": 0.8, "Vzz_1e21_V_per_m2": -9.59, "asymmetry": 0, "Vzz_axis": "along c"}}}, "ground_state": {"method": "r²SCAN", "program": "dft", "energy_above_hull_meV_per_atom": 0, "magnetic_order": "none"}, "notes_on_the_results": {"notes": ["By Löwdin's projections, Sn's valence shell holds 1.44 s and 2.73 p electrons, of which the p orbital along the axis of Vzz holds 0.97 electrons, and the two across it 0.88 each on average. These counts move charge from anions to cations, so they compare only between sites with like neighbours, and to about 0.03 electron. In our tests an imbalance of under 0.2 electron followed the gradient poorly. In a few test crystals an s electron was worth about +3.6 mm/s of shift, and a p electron −0.4."]}, "run_times": {"this_property": ["r²SCAN single point with electric field gradients, 2 runs (5 atoms): 33 s (1,728 k-points) and 53 s (3,456 k-points) on 4 vCPUs (AMD EPYC).", "r²SCAN single point (5 atoms, 800 k-points): 24 s on 4 vCPUs (AMD EPYC).", "Together these used 7.3 vCPU-minutes."]}}